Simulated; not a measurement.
{"formula": "C10H14CuO4", "space_group": "P2_1/c", "property": "band gap", "method": {"name": "HSE06, without phonons or spin–orbit coupling", "program": "dft", "known_error": "In our tests on nine magnetic oxides of copper, HSE06's gap was always wider than the measured one, by 1.4 eV on average."}, "notes": ["Excitations within a partly filled d shell can absorb light far below this gap.", "Coordinates of k are in the reciprocal axes of the conventional cell.", "The remaining notes are on the crystal's structure and ground state.", "r²SCAN binds monovalent Cu in oxides too weakly against divalent Cu and the metal, by about 0.1 eV for each Cu atom in our test against measurement. So it makes Cu₂O unstable against CuO and Cu, though the real one is stable.", "r²SCAN+rVV10 can choose the wrong magnetic order, or give one to a crystal that really has none."], "caution": "The crystal's structure or ground state is in some doubt; see the notes after the results.", "values": {"band_gap_eV": 3.69, "gap_type": "direct", "valence_top_at": "Γ", "conduction_bottom_at": "Γ", "least_direct_gap_eV": 3.69, "sizes_of_the_largest_moments_within_atomic_spheres_μB": {"Cu": 0.73}}, "structure": {"cell": {"a": 9.868, "b": 4.832, "c": 13.61, "beta": 129.94}, "sites": [["Cu", "2a", 0, 0, 0], ["H", "4e", 0.0548, 0.2173, 0.709], ["H", "4e", 0.2678, 0.5493, 0.8676], ["H", "4e", 0.2784, 0.781, -0.0274], ["H", "4e", 0.4028, 0.0328, 0.5335], ["H", "4e", 0.3899, 0.076, 0.8825], ["H", "4e", 0.3681, 0.2612, 0.7617], ["H", "4e", 0.4806, 0.5623, 0.3142], ["C", "4e", 0.0428, 0.0311, 0.6595], ["C", "4e", 0.1264, 0.0824, 0.4296], ["C", "4e", 0.1975, 0.5869, 0.1935], ["C", "4e", 0.2792, 0.5623, 0.9529], ["C", "4e", 0.3706, 0.0529, 0.7944], ["O", "4e", 0.1633, 0.1981, 0.9943], ["O", "4e", 0.2034, 0.6939, 0.6444]], "relaxed_in": "r²SCAN+rVV10", "starting_structure": "a measured one from the Crystallography Open Database"}, "ground_state": {"method": "r²SCAN+rVV10", "program": "dft", "energy_above_hull_meV_per_atom": 165, "band_gap_eV": 1.7, "magnetic_order": "ferromagnetic", "kind_of_order_is_decided_in_this_method": false}, "notes_on_the_results": {"notes": ["Both edges belong to the minority spin.", "The valence bands are as high at the zone-boundary point k = (0.5, 0, 0), to within 0.01 eV.", "The remaining notes are on the crystal's structure and ground state.", "Its volume ends 9% smaller and its cell's c ends 9% shorter than in the measured structure from which it began. The calculation leaves out thermal and zero-point expansion.", "The magnetic order is undecided, since the lowest states are too close to rank with confidence."]}, "run_times": {"this_property": ["HSE06 single point with band energies (58 atoms, 18 k-points, bands at 10 k-points, spin-polarised): 2.6 min on 16 vCPUs (Intel Xeon)."]}}